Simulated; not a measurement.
{"formula": "Li4CrPu3S8", "space_group": "R-3m", "property": "relaxed structure and formation energy", "method": {"name": "r²SCAN", "program": "dft", "known_error": "On compounds of Pa to Cm in our tests, with or without rVV10, it missed over 50 measured formation enthalpies by 0.07 to 0.08 eV per atom and 147 volumes by 2.2% on average."}, "notes": ["A learned potential took the relaxation's first steps, and DFT finished it. No distortion of lower symmetry was looked for, except any that an order of spins or orbitals brings, so the crystal may be unstable against one.", "The values with spin–orbit coupling rest on a further run, with no atom moved and the spins started along c. All the others leave it out. With Pa to Cm we haven't tested the coupling's effect on the formation energy against measurement, and it can differ much between functionals and between programs.", "The hull is built from a list of measured and predicted phases of these elements, in the same method. Most of those were relaxed by a learned potential and then loosely by DFT, which in a few left the potential's cell as it was.", "In our tests the cohesive energies of 22 transition metals missed by 0.4 eV per atom on average, and a compound carries its elements' errors in proportion.", "In our tests the cohesive energies of Th to Cm missed by up to 1 eV per atom.", "The density takes Pu's mass number as 244.", "A label such as Li1 counts that element's sites, in the structure's order.", "Our list of phases has no other structure of this formula, so none was compared.", "A partly filled 5f shell has several states in r²SCAN, and a calculation can end in one that is up to 0.1 eV per atom above the lowest, with another gap and another ranking of the magnetic orders.", "The moments on plutonium are the spins alone, without the orbital moment, which opposes the spin and is usually as large or larger. The real moments on plutonium, and their order, may be quite different, or they may vanish. With five 5f electrons plutonium's real moment is about 1 μB at most, and with six it is zero, so a larger spin here doesn't mean a larger real moment.", "Plutonium has no stable isotope, so this crystal is radioactive.", "Whether the band gap is direct is left open, since the calculated cell is nearly 4 copies of a smaller one, whose bands it folds together. r²SCAN puts the filled 5f levels of plutonium too high and the empty ones too low, so the real gap may be much wider than r²SCAN's.", "Its two gaps alone don't show whether spin–orbit coupling has inverted the bands.", "With spin–orbit coupling a gap in r²SCAN is usually too narrow, unless the bands are inverted, so it needn't be nearer the real one than the gap without.", "r²SCAN can choose the wrong magnetic order, or give one to a crystal that really has none."], "caution": "Some of these results are doubtful; see the notes after them.", "values": {"formation_energy_eV_per_atom": -1.71, "energy_above_hull_meV_per_atom": 56, "cohesive_energy_eV_per_atom": 4.41, "band_gap_eV": 0.37, "density_g_per_cm3": 5.52, "volume_Å3_per_atom": 20.07, "magnetic_order": "ferromagnetic", "kind_of_order_is_decided_in_this_method": false, "net_moment_μB_per_formula_unit": 18.0, "formation_energy_with_spin_orbit_eV_per_atom": -1.7, "band_gap_with_spin_orbit_eV": 0.22, "dimensions_of_bonding": 3, "is_polar": false, "nearest_neighbours_Å": {"Cr–S": 2.55, "Li–S": 2.68, "Pu–S": 2.75}, "neighbours": {"Li1": "6 S at 2.89 Å [LiS₆ octahedron]", "Li2": "6 S (4 at 2.68 and 2 at 2.69 Å) [LiS₆ octahedron, angles 84 to 96°]", "Cr": "6 S at 2.55 Å [CrS₆ octahedron]", "Pu": "6 S (2 at 2.75 and 4 at 2.77 Å) [PuS₆ octahedron, angles 82 to 98°]", "S1": "3 Li at 2.69 Å and 3 Pu at 2.75 Å", "S2": "1 Cr at 2.55 Å, 3 Li (2 at 2.68 and 1 at 2.89 Å) and 2 Pu at 2.77 Å"}, "shortest_distances_of_other_pairs_Å": {"Li–Cr": 3.8, "Li–Pu": 3.8, "Li–Li": 3.89, "Cr–Pu": 3.89, "Pu–Pu": 3.89}, "lowest_mixture_of_other_formulas": [{"formula": "Pu2S3", "space_group": "Pnma", "share_of_atoms": 0.469, "formation_energy_eV_per_atom": -2.167, "structure_is_by_analogy": true}, {"formula": "Li2S", "space_group": "Fm-3m", "share_of_atoms": 0.281, "formation_energy_eV_per_atom": -1.511, "structure_is_from": "the Materials Project"}, {"formula": "LiCrS2", "space_group": "P-3m1", "share_of_atoms": 0.25, "formation_energy_eV_per_atom": -1.299, "structure_is_from": "the Materials Project"}], "energy_above_that_mixture_meV_per_atom": 56}, "structure": {"cell": {"a": 7.782, "c": 18.369}, "sites": [["Li", "3a", 0, 0, 0], ["Li", "9e", 0.5, 0, 0], ["Cr", "3b", 0, 0, 0.5], ["Pu", "9d", 0.5, 0, 0.5], ["S", "6c", 0, 0, 0.2527], ["S", "18h", 0.1539, 0.8461, 0.5805]], "relaxed_in": "r²SCAN", "before_relaxation": {"source": "a calculated one from the Alexandria database", "space_group": "R-3m", "cell": {"a": 7.699, "c": 18.287}, "sites": [["Li", "3a", 0, 0, 0], ["Li", "9e", 0.5, 0, 0], ["Cr", "3b", 0, 0, 0.5], ["Pu", "9d", 0.5, 0, 0.5], ["S", "6c", 0, 0, 0.2516], ["S", "18h", 0.1566, 0.8434, 0.5809]]}}, "notes_on_the_results": {"notes": ["Through its 6 S, Li1 shares edges with 6 Li and 6 Pu, and corners with 6 Cr. Through its 6 S, Li2 shares edges with 6 Li, 2 Cr and 4 Pu, and corners with 6 Pu. Through its 6 S, Cr shares edges with 6 Li and 6 Pu, and corners with 6 Li. Through its 6 S, Pu shares edges with 6 Li, 2 Cr and 4 Pu, and corners with 6 Li.", "The formation energy is relative to bcc Li, antiferromagnetic bcc Cr, distorted δ-Pu (not its usual form, antiferromagnetic in r²SCAN, unlike the real metal) and orthorhombic S₈.", "The magnetic order is undecided, since the lowest states are too close to rank with confidence.", "The gap depends on the order: in r²SCAN and on the same k-points, another state, with opposed spins and no net moment, has a gap that is 0.11 eV wider."]}, "run_times": {"relaxation_and_ground_state": ["The learned potential PET-OMat, first guess at the structure, which DFT may not use (16 atoms): 7 s on 4 vCPUs (AMD EPYC).", "r²SCAN single point (16 atoms, 3×3×3 k-mesh, spin-polarised): 56 s on 4 vCPUs (Intel Xeon).", "r²SCAN single point, 13 runs (spin-polarised): from 48 s (16 atoms, 128 k-points) to 9.2 min (64 atoms, 64 k-points, light settings) on 16 vCPUs (Intel Xeon), summing to 31 min.", "r²SCAN relaxation, 4 runs (spin-polarised): from 2.6 min (16 atoms, 784 k-points, 2 steps) to 4.5 min (32 atoms, 392 k-points, 2 steps) on 16 vCPUs (Intel Xeon), summing to 14 min.", "r²SCAN single point with band energies, 4 runs (16 atoms, spin-polarised): from 38 s (50 k-points, bands at 15 k-points) to 3.4 min (784 k-points, bands at 47 k-points) on 16 vCPUs (Intel Xeon), summing to 8.6 min.", "r²SCAN+SOC single point with band energies, 2 runs (16 atoms, 50 k-points): 4.7 min (bands at 15 k-points) and 7.3 min (with a search for the band edges over many further k-points) on 16 vCPUs (Intel Xeon).", "Together these used 18 vCPU-hours."]}}